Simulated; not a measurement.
{"formula": "CoAsS", "space_group": "Pmn2_1", "property": "point defect", "of": {"defect": "N on S's site"}, "method": {"name": "HSE06 supercell at one k-point, with the atoms held where r²SCAN left them after a search in PBEsol, and corrected for its size", "program": "VASP 6.6.1, with our DFT code for the band gap and the permittivities, and pydefect 0.10.1 for the correction", "known_error": "Only two deep acceptors' levels were checked, which were 0.06 and 0.13 eV deeper than measured; those tests had no host whose gap r²SCAN closes."}, "notes": ["This method can miss carriers that trap themselves on low-spin Co in its oxides, so it may miss one on Co here, and a shallow level may in truth be deep.", "Only the nearest neighbours are listed, so longer bonds may be left out.", "A shallow level's depth isn't the hybrid's own, since the model takes its mass and permittivity from the study in r²SCAN. HSE06 may make the gap of a non-magnetic compound of Co far too wide, as it does pyrite's by over 1 eV, so levels may lie nearer one edge or both than is given."], "caution": "Some of these results are doubtful; see the notes after them.", "structure": {"cell": {"a": 3.467, "b": 4.585, "c": 5.546}, "sites": [["Co", "2a", 0, 0.2388, 0], ["As", "2a", 0, 0.4585, 0.3758], ["S", "2a", 0, 0.0512, 0.6258]], "relaxed_in": "r²SCAN", "starting_structure": "a measured one from the Crystallography Open Database"}, "values": {"host_band_gap_eV": 0.82, "stable_charges": [0, -1], "transition_levels": [{"charges": "0/-1", "above_valence_band_eV": 0.01, "below_conduction_band_eV": 0.8, "kind": "shallow acceptor"}]}, "ground_state": {"method": "r²SCAN", "program": "our DFT code", "energy_above_hull_meV_per_atom": 0, "magnetic_order": "none"}, "notes_on_the_results": {"notes": ["Charges from +1 to −1 were calculated, in a supercell of 60 atoms whose images lie 10.0 Å apart. There, at one mean-value k-point, away from Γ, VASP relaxed nine defect structures with PBEsol, and then, with r²SCAN, the best at each charge that the defect held. A relaxation stops, often at its first step in the second functional, once it is predicted to gain under 4 meV more in the first or 8 meV in the second, and that gain is counted. One that runs out of steps may have up to 50 meV left. The size correction (after Kumagai and Oba) uses a static permittivity of 20 to 23 by axis. That permittivity may not be converged.", "VASP then ran HSE06 on three of the defect's structures and on the perfect cell, with the atoms held. Those are the states that were stable in r²SCAN or might become so, and the hybrid hasn't tested any other charge. The valence-band top is the perfect cell's highest level, moved by r²SCAN's step from its k-point to the true top, and the gap of 0.8 eV is HSE06's by our DFT code.", "As the Fermi level rises through the gap, the defect's charge goes from 0 to −1. (0/−1) is shallow: no deeper state of its hole was found, and a hydrogen-like model with a calculated band mass of 0.5 free-electron masses binds it by roughly 0.014 eV. No positive state was found to be stable in the gap (though the crossing (+1/−1) lies only 0.30 eV inside the valence band).", "Counting from the valence-band top, the study from r²SCAN's energies, in the same gap, has (0/−1) shallow, about 0.014 eV from the valence-band top by a hydrogen-like model.", "At a charge of −1, it has 1 As at 1.89 Å and 3 Co at 2.13 to 2.28 Å, where S had 3 Co at 2.25 to 2.29 Å and 1 As at 2.33 Å.", "In r²SCAN the crystal's bands meet or nearly do, so its step to the valence-band top is rough.", "The remaining notes are on the crystal's structure and ground state.", "The crystal's relaxation began in space group P2_1 with 6 atoms in the primitive cell, and ended within 0.03 Å of the higher symmetry of space group Pmn2_1.", "In r²SCAN, a gap as narrow as this crystal's is often half the real one, or less."]}, "run_times": {"this_property": ["Our DFT code, r²SCAN single point (6 atoms, 96 k-points): 7 s on 4 vCPUs (AMD EPYC).", "Our DFT code, HSE06 single point with band energies (6 atoms, 192 k-points, bands at 5 k-points): 79 s on 16 vCPUs (AMD EPYC).", "Our DFT code, HSE06 single point (6 atoms, 192 k-points): 46 s on 16 vCPUs (AMD EPYC).", "Our DFT code, r²SCAN single point with band energies (6 atoms, 250 k-points, bands at 4 k-points): 9 s on 4 vCPUs (AMD EPYC).", "Our DFT code, r²SCAN DFPT Γ-point phonons, permittivity and Born charges with their ground state (6 atoms, 240 k-points, further k-points of its own for the field's response): 31 s on 16 vCPUs (AMD EPYC).", "pydefect, finite-size charge corrections, 10 runs: 2 to 3 s each on 4 vCPUs (AMD EPYC), summing to 22 s.", "Its runs, timed or not, include those on the perfect crystal, and the semilocal search for the defect's structures."]}}